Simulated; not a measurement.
{"series": "Loss of CO from Ti(CO)Z4 as a neutral molecule, in the gas", "what_changes": "the ligand Z, which stays", "about": "These values are gathered from the members' own records, and the series may have further members that aren't given here. A pair of members is compared in the methods that have both. The methods disagree on it if two put it in opposite orders, each by more than any stated margin, and it's otherwise too close to tell if one is within that margin. Signs are counted likewise. A percentage is null where the mean size is within the margin. Agreement between methods doesn't show that they're right.", "quantities": [{"quantity": "the reaction's enthalpy at 298 K, in kJ/mol", "methods_and_checks": ["Single points, in Gaussian bases, on PBE0-D3(BJ) structures, with shared vibrational and spin–orbit terms. CCSD(T) is in a triple-zeta basis, with MP2's correction to quadruple zeta. A member may never have been made. The check that follows covers only the members that are marked as within it. On 25 measured binding enthalpies of neutral ligands (mostly CO on transition metals, and amines and ethers on group 13), ωB97M-V is off by a mean of 13 kJ/mol (12%), and misses the marks that were set beforehand."], "members": [{"member": "TiF4(CO) (Z = F)", "ωB97M-V": 11.0, "PBE0-D3(BJ)": 11.8, "r²SCAN-D4": 12.8, "ωB97M(2)": 12.3, "CCSD(T)": 12.4}, {"member": "TiCl4(CO) (Z = Cl)", "ωB97M-V": -4.4, "PBE0-D3(BJ)": 4.7, "r²SCAN-D4": 4.9, "ωB97M(2)": -1.5, "CCSD(T)": -3.5}, {"member": "Ti(NMe2)4(CO) (Z = NMe2, dimethylamido)", "note": "In the lowest form found, CO is only loosely held, over 1.3 times the sum of the covalent radii from the centre.", "ωB97M-V": 9.0, "PBE0-D3(BJ)": 10.8, "r²SCAN-D4": 10.5, "ωB97M(2)": 8.0, "CCSD(T)": 8.3}, {"member": "Ti(OMe)4(CO) (Z = OMe, methoxo)", "note": "In the lowest form found, CO is only loosely held, over 1.3 times the sum of the covalent radii from the centre.", "ωB97M-V": 6.6, "PBE0-D3(BJ)": 7.5, "r²SCAN-D4": 6.6, "ωB97M(2)": 5.7, "CCSD(T)": 6.9}], "agreement": {"margin": 4.0, "all methods": {"on_each_member's_sign": {"agree": 3, "disagree": 1}, "on_each_pair's_order": {"agree": 3, "disagree": 0, "too_close_to_tell": 3}}, "PBE0-D3(BJ) against ωB97M-V": {"on_each_member's_sign": {"agree": 3, "disagree": 1}, "on_each_pair's_order": {"agree": 3, "disagree": 0, "too_close_to_tell": 3}, "mean_difference": 3.15, "mean_absolute_difference_as_percent_of_the_mean_size": 40.6, "mean_absolute_difference_in_changes_between_members_as_percent_of_their_mean_size": 53.1}, "r²SCAN-D4 against ωB97M-V": {"on_each_member's_sign": {"agree": 3, "disagree": 1}, "on_each_pair's_order": {"agree": 3, "disagree": 0, "too_close_to_tell": 3}, "mean_difference": 3.15, "mean_absolute_difference_as_percent_of_the_mean_size": 40.6, "mean_absolute_difference_in_changes_between_members_as_percent_of_their_mean_size": 58.0}, "ωB97M(2) against ωB97M-V": {"on_each_member's_sign": {"agree": 3, "disagree": 0, "too_close_to_tell": 1}, "on_each_pair's_order": {"agree": 4, "disagree": 0, "too_close_to_tell": 2}, "mean_difference": 0.575, "mean_absolute_difference_as_percent_of_the_mean_size": 19.7, "mean_absolute_difference_in_changes_between_members_as_percent_of_their_mean_size": 28.6}, "CCSD(T) against ωB97M-V": {"on_each_member's_sign": {"agree": 3, "disagree": 0, "too_close_to_tell": 1}, "on_each_pair's_order": {"agree": 4, "disagree": 0, "too_close_to_tell": 2}, "mean_difference": 0.475, "mean_absolute_difference_as_percent_of_the_mean_size": 10.6, "mean_absolute_difference_in_changes_between_members_as_percent_of_their_mean_size": 14.2}}}, {"quantity": "the length of the bond that breaks, in Å", "methods_and_checks": ["Relaxed in PBE0-D3(BJ), in the DFT code. On 33 measured gas-phase bond lengths, PBE0-D3(BJ) is off by a mean of 0.009 Å (0.5%), and passes the marks that were set beforehand."], "members": [{"member": "TiF4(CO) (Z = F)", "PBE0-D3(BJ)": 2.732}, {"member": "TiCl4(CO) (Z = Cl)", "PBE0-D3(BJ)": 2.409}]}]}